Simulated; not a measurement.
{"formula": "Zr3NbAl2C2", "space_group": "P3m1", "property": "plasma frequency and Fermi velocity", "method": {"name": "r²SCAN", "program": "The DFT code and BoltzTraP2 26.3.1", "known_error": "In our tests on 28 metals, its plasma frequencies missed the measured ones by 13% in the median and were mostly too high, most of all in the magnets Fe and FeSn, at 1.7 and 2.6 times the measured."}, "notes": ["BoltzTraP2 interpolated the bands from 198 irreducible k-points. The sums over the Fermi surface are at 300 K, without spin–orbit coupling. The plasma frequency is Drude's, unscreened. All electrons are taken to have one mean free path λ, which isn't calculated. Correlations that make electrons heavier are left out."], "structure": {"cell": {"a": 3.257, "c": 14.434}, "sites": [["Zr", "1a", 0, 0, 0], ["Zr", "1a", 0, 0, 0.3315], ["Zr", "1b", "1/3", "2/3", 0.5099], ["Nb", "1b", "1/3", "2/3", 0.8275], ["Al", "1a", 0, 0, 0.6742], ["Al", "1b", "1/3", "2/3", 0.1656], ["C", "1c", "2/3", "1/3", 0.42], ["C", "1c", "2/3", "1/3", 0.9093]], "relaxed_in": "r²SCAN", "starting_structure": "a calculated one, made by putting other elements into a structure from the Materials Project or the Crystallography Open Database and relaxing it with the learned potential PET-OMat"}, "values": {"plasma_frequency_eV": 3.18, "rms_fermi_velocity_1e5_m_per_s": 4.07, "resistivity_times_mean_free_path_1e-16_ohm_m2": 21.9, "lowest_plasma_frequency_eV": 2.5, "highest_plasma_frequency_eV": 3.48, "resistivity_times_mean_free_path_along_best_axis_1e-16_ohm_m2": 19.6, "resistivity_times_mean_free_path_along_worst_axis_1e-16_ohm_m2": 28.5}, "ground_state": {"method": "r²SCAN", "program": "dft", "energy_above_hull_meV_per_atom": 66, "magnetic_order": "none"}, "notes_on_the_results": {"notes": ["The plasma frequency is 3.48 eV in the ab plane and 2.50 along c, with a root mean square of 3.18. On their own k-mesh, these sums have 0.39 states per eV and atom at the Fermi level.", "The resistivity times λ is 19.6 × 10⁻¹⁶ Ω m² in the ab plane and 28.5 along c, with a harmonic mean of 21.9."]}, "run_times": {"this_property": ["r²SCAN single point with band energies (8 atoms, 432 k-points, bands at 88 k-points): 16 s on 4 vCPUs (AMD EPYC).", "r²SCAN single point with band energies, 2 runs (8 atoms, 432 k-points): 9 s (bands at 198 k-points) and 12 s (bands at 320 k-points) on 16 vCPUs (AMD EPYC).", "BoltzTraP2, band interpolation and Boltzmann transport, 2 runs (8 atoms, 6 bands): 3 s (88 irreducible k-points) and 4 s (198 irreducible k-points) on 4 vCPUs (Intel Xeon).", "Together these used 7.1 vCPU-minutes."]}}